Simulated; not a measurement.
{"formula": "SrIrInSn", "space_group": "R3m", "property": "orbital make-up of the electronic states", "method": {"name": "r²SCAN, with Löwdin's projections of the states", "program": "our DFT code", "known_error": "In our tests on 61 crystals, our DFT code and VASP agreed within 0.05 eV on a centre and 1 point on a share nine times in ten, but another choice of orbitals often changes a share by 10 to 60% of itself, and typically moves a centre by 0.1 eV, or by 0.3 for an early metal's d and 0.7 for a metal's p."}, "notes": ["Our DFT code projects the states on free atoms' orbitals, made orthogonal by Löwdin's method, and our own script averages over energy, so counts and shares are approximate.", "A shell's centre is the mean energy of the middle 80% of its filled states, over all its element's atoms, and its marks are the means around their 10% and 90% points. Its count includes its share of the bonds, so a formally empty shell has one too.", "Energies are from the Fermi level, and states are counted down to −12 eV, or −17 for In 5s, In 5p, Sn 5s and Sn 5p. A shell may have gaps between its marks, so its centre is a mean and needn't be a level. Weight in a distant band can pull a mark far out, and the centre too.", "Densities of states are of both spins, and are converged to about 5%, except beside narrow peaks and in dips. Those at the Fermi level are averaged over about 0.1 eV, so beside a steep edge they take in its tail.", "The rest of the states lies in shells that aren't named, such as most elements' outer s, or in no orbital, as between the atoms. Most metals' empty p shells aren't projected on, so their neighbours' counts and shares take in part of that weight.", "The empty d shell of Sr is projected on for the shares, and not for the counts.", "The d shell of Sr is wide enough to take in part of the neighbours' states, so its weight at the Fermi level can be too high.", "These states are calculated without spin–orbit coupling, which would split In 5p, Ir 5d and Sn 5p."], "structure": {"cell": {"a": 4.57, "c": 17.328}, "sites": [["Sr", "3a", 0, 0, 0], ["Ir", "3a", 0, 0, 0.1837], ["In", "3a", 0, 0, 0.7915], ["Sn", "3a", 0, 0, 0.549]], "relaxed_in": "r²SCAN", "starting_structure": "a calculated one from the Alexandria database"}, "values": {"filled_shells": {"Ir 5d": {"electrons_per_atom": 8.3, "centre_eV": -2.26, "lower_mark_eV": -4.1, "upper_mark_eV": -1.0}, "In 5s": {"electrons_per_atom": 1.3, "centre_eV": -5.47, "lower_mark_eV": -8.6, "upper_mark_eV": -1.8}, "In 5p": {"electrons_per_atom": 2.2, "centre_eV": -2.65, "lower_mark_eV": -7.3, "upper_mark_eV": -0.4}, "Sn 5s": {"electrons_per_atom": 1.4, "centre_eV": -7.73, "lower_mark_eV": -9.5, "upper_mark_eV": -3.4}, "Sn 5p": {"electrons_per_atom": 2.9, "centre_eV": -3.09, "lower_mark_eV": -6.1, "upper_mark_eV": -0.6}}, "states_at_the_fermi_level_per_eV_per_atom": 0.46, "mean_states_per_eV_per_atom_in_ranges_from_the_fermi_level": {"−1.5 to 0 eV": 0.61, "−0.3 to 0 eV": 0.49, "0 to 0.3 eV": 0.47, "0 to 1.5 eV": 0.43}, "shares_at_the_fermi_level_percent": {"Ir 5d": 28, "In 5p": 22, "Sn 5p": 20, "Sr 4d": 20, "Sn 5s": 2, "In 5s": 2, "the rest": 6}, "states_at_the_fermi_level_per_eV_per_atom_of_its_element": {"Sr 4d": 0.36, "Ir 5d": 0.51, "In 5s": 0.038, "In 5p": 0.4, "Sn 5s": 0.044, "Sn 5p": 0.37}}, "ground_state": {"method": "r²SCAN", "program": "our DFT code", "energy_above_hull_meV_per_atom": 85, "magnetic_order": "none"}, "notes_on_the_results": {"notes": ["Within 1.5 eV of the Fermi level the density of states, per eV and atom and averaged over about 0.1 eV, is highest (1.06) at −1.45 eV. It stays above half of that from −1.63 to −1.07 eV, which reaches beyond those 1.5 eV. Within 1.5 eV of the Fermi level it is lowest (0.25) at +0.85 eV."]}, "run_times": {"this_property": ["Our DFT code, r²SCAN single point with density of states, 2 runs (4 atoms, 9×9×9 k-mesh, 17×17×17 k-mesh for the density of states): 31 to 38 s each on 16 vCPUs (Intel Xeon).", "Of these, the runs added for the analysis of the shells (methods run: r²SCAN) used 8.3 vCPU-minutes.", "Of these, the runs added for the analysis of the Fermi level (methods run: r²SCAN) used 10 vCPU-minutes.", "A calculation may also rest on runs that weren't added for it."]}}